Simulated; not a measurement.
{"property": "core-level binding energies and their shifts (XPS)", "surface": "AlN(10-10), with one NH₂ on each top Al and one H on each top N", "species": "What this step leaves on the surface.", "step": "Co-reactant's ligand exchange, on AlN(10-10), with one NH₂ on each top Al and one H on each top N: first AlEt₃ monomer binds at N–H and loses Et as C₂H₆; and in this step N₂H₄ replaces the grafted group's Et with NHNH₂, releasing C₂H₆", "equation": "N–AlEt₂* + N₂H₄ → N–AlEt(NHNH₂)* + C₂H₆", "notation": "A star marks what is bound to the surface. The atoms before a grafted atom count the surface's hydrogens that its ligands have taken, and it may be bonded to more. Et is ethyl.", "molecules": ["AlEt₃, triethylaluminium", "N₂H₄, hydrazine", "C₂H₆, ethane"], "structure_from": "r²SCAN+rVV10 in our DFT code relaxed it, after a search with a learned potential. In that functional the step's energy is -1.30 eV, where a negative one is downhill. That doesn't show that the step occurs, and the product may have lower forms.", "series": ["Core levels after a step on several surfaces: first AlEt₃ monomer binds at X–H and loses Et as C₂H₆; and in this step N₂H₄ replaces the grafted group's Et with NHNH₂, releasing C₂H₆, changing the surface", "Core levels after a step on AlN(10-10), with one NH₂ on each top Al and one H on each top N: first AlL₃ binds at N–H and loses L as HL; and in this step N₂H₄ replaces the grafted group's L with NHNH₂, releasing HL, changing the ligand L", "Core levels after a step on AlN(10-10), with one NH₂ on each top Al and one H on each top N: first AlEt₃ monomer binds at N–H and loses Et as C₂H₆; and in this step HY replaces the grafted group's Et with Y, releasing C₂H₆, changing the molecule HY"], "slab": "The slab was cut from the bulk crystal, with 4 bilayers and the same ending on its back. That and the lowest 2 bilayers are held. The best arrangements from annealing with the learned potential PET-MAD-S were at most 0.01 eV lower in DFT. Here its cell has 49 Al, 62 N, 43 H and 2 C in all, on 0.93 nm², which makes 1.08 of the added species per nm².", "definition": "A binding energy is the energy that takes one electron out of that atom's core shell, with the other electrons relaxed and the nuclei held, as in the main line of an X-ray photoelectron spectrum (XPS). It counts from the clean face's vacuum level, with the substrate's own lines held where they are on the clean face, as spectra are aligned in practice. A measured spectrum counts from the sample's Fermi level, and so lies several eV lower, so it's the distances between the lines here, the substrate's included, that compare with one. A shift is this line less the other, so that a positive one is a higher binding energy. Its initial-state part is the change in the depth of the shell's Kohn–Sham level without a hole, and its final-state part is the rest, which is negative where the hole is better screened. Satellites, multiplets and vibrations are left out.", "method": "Plane-wave PAW DFT in VASP 6.6.1, in r²SCAN, HSE06 and PBEsol, all on that one structure, with a cutoff of 450 eV, real-space projectors, Gaussian smearing of 0.05 eV, the Γ point, and the Coulomb kernel cut off across the vacuum. The PAW files are Al_GW, N_GW, H and C. Each energy is the difference of two self-consistent total energies, with and without the hole (ΔSCF). The hole is spherical and has no spin, and the rest of the core is frozen. The runs have no spin. The electron leaves the slab. Our own classical correction turns the thin slab, with a hole in every cell, into a thick solid with one hole. It treats the hole as a charge in a layered dielectric (after Komsa and Pasquarello, Phys. Rev. Lett. 110, 095505, 2013), whose permittivity is the slab's own answer to a field in r²SCAN. With a hole the bands' fillings are held, with few or no empty bands, so VASP's warnings of too few bands and of their order are expected. The energy is minimised until a step gains under 3 meV, or for at most 16 steps (twice, if those still gain over 30), in PBEsol from the ground state's orbitals, and then in each other functional from the last one's. That aims at the state which grows out of the ground state, though where the hole pulls an empty level down, electrons can drift into it. Charges are Bader's, from critic2, and count the hole's own. They're only a rough guide to a shift, since a hole makes its atom's basin swell, and the border between two atoms of one element moves easily. So a species' gain of Bader electrons overstates what the hole draws from the slab, most of all where its atom is bonded to the surface. A bond here is a distance within about 0.4 Å of the sum of two covalent radii. For H that is 0.3 Å, so a line's fragment may be named without an H that bridges to the surface.", "scale": "The calculation gives only differences, so each functional is made to match one measured line of each element, which no shift depends on: Al 2p3/2 at 72.7 eV from the Fermi level in aluminium (as given by Preobrajenski et al., 2021), with HSE06 made to match r²SCAN on AlCl3 gas instead; N 1s at 405.52 eV in NH3 gas (as given by Jana and Herbert, 2023); C 1s at 290.84 eV in CH4 gas (as given by Wang and Chong, 2025). ", "known_errors": "Our lab check was on OH, water and small molecules on oxides, half of them on TiO₂. r²SCAN missed 14 measured shifts between two lines of one element in one sample by 0.30 eV on average, or 11% of their mean size (HSE06 by 0.31 eV and PBEsol by 0.29 eV), and by 1.1 at most, and had the right sign in 14 of the 14 of 0.2 eV or more. It missed 4 distances between lines of unlike elements by 0.34 eV on average, or 0.16% (HSE06 by 0.26 eV and PBEsol by 0.53 eV), and by 0.5 at most. That met our own marks. It had no case like this one, with such a species on this sort of substrate, so these values' errors may be larger. The scale of Al is set in a metallic crystal, and carries over to other materials less well. On such scales r²SCAN's binding energies of gases were off from measurements by -0.1 to +0.1 eV for Sn, -1.2 to -0.3 eV for Ti, -1.1 to -0.3 eV for Cr, +0.3 to +0.4 eV for Fe and +0.2 to +0.9 eV for Co (at most 0.3%), and no other element was tested. A distance between such a line and another element's has that error too, and shifts between like compounds should be surer. On the molecules by which we chose the PAW files, r²SCAN's shifts differed on average from those of all-electron PySCF, whose whole core relaxes, by 0.15 eV for Al (6%; 6 molecules; 0.09 eV in the final-state part alone), 0.04 eV for N (1%; 8 molecules; 0.02 eV in the final-state part alone) and 0.05 eV for C (1%; 10 molecules; 0.03 eV in the final-state part alone). In tests on a few insulators and semiconductors, a line moved by 0.03 eV on average and 0.16 at most with the holes twice as far apart, at the same coverage (21 holes, in PBEsol); by 0.03 eV on average and 0.10 at most with a thicker slab (9 holes, in PBEsol); by 0.01 eV on average and 0.08 at most with a finer k-mesh (15 holes, in PBEsol); by 0.03 eV on average and 0.13 at most with a cutoff of 600 eV and exact projectors (9 holes, in r²SCAN). Between our thin slabs of one compound, the distance of the substrate's own lines from each other varies by up to about 0.4 eV (0.7 in SrTiO₃). No shift of a surface species from a free molecule was checked against measurements, and such a one also has the error of the face's vacuum level. The lines are for this coverage, and include the field of the species in the other cells. In three PBEsol tests outside metals, a quarter of the coverage moved a line by 0.14 to 0.37 eV, or 14 to 27% of the species' change to the vacuum level. A line also depends on its structure: bonds 0.02 Å shorter moved one molecule's Hf 4f by 0.22 eV.", "substrate": {"about": "Its own lines are of a hole on one atom near the clean slab's middle, which is only 6 Å under its outermost atoms, moved by their initial-state shifts to the mean of that element's atoms there.", "binding_energy_eV": {"Al 2p3/2": {"r²SCAN": 77.44, "HSE06": 77.36, "PBEsol": 77.21}, "N 1s": {"r²SCAN": 400.87, "HSE06": 400.94, "PBEsol": 400.94}}, "electronic_permittivity_in_the_slab's_middle_in_r²SCAN": 4.1, "change_of_the_vacuum_level_from_the_clean_face's_in_r²SCAN_eV": 0.11}, "lines": [{"line": "Al 2p3/2", "atom": "Al1", "which_is": "Al in C2H8AlN2, bonded to N and C, and to 2 N of the surface", "atoms_like_it_with_itself": 1, "bond_lengths_ang": {"N": [1.85], "C": [2.0], "surface N": [1.93, 1.94]}, "height_over_the_clean_face's_outermost_heavy_atom_ang": 0.2, "binding_energy_eV": {"r²SCAN": 77.21, "HSE06": 77.15, "PBEsol": 77.03}, "shifts": [{"from": "the substrate's own line", "eV": {"r²SCAN": -0.23, "HSE06": -0.21, "PBEsol": -0.18}, "initial-state_part_in_r²SCAN_eV": -0.55, "final-state_part_in_r²SCAN_eV": 0.32}, {"from": "free AlEt3's Al bonded to 3 C", "eV": {"r²SCAN": -1.69, "HSE06": -1.72, "PBEsol": -1.84}, "initial-state_part_in_r²SCAN_eV": -0.43, "final-state_part_in_r²SCAN_eV": -1.26}], "in_r²SCAN": {"bader_charge_without_and_with_the_hole_e": [2.37, 2.57], "species'_gain_of_bader_electrons_with_the_hole": 0.38, "correction_for_the_hole's_images_already_included_eV": 3.99}}, {"line": "N 1s", "atom": "N2", "which_is": "N in C2H8AlN2, bonded to H, N and Al", "atoms_like_it_with_itself": 1, "bond_lengths_ang": {"H": [1.02], "N": [1.45], "Al": [1.85]}, "hydrogen_bonds": ["accepted from N, 2.23 Å from the H", "accepted from N, 2.06 Å from the H", "donated to N, 2.19 Å from the H"], "height_over_the_clean_face's_outermost_heavy_atom_ang": 0.9, "binding_energy_eV": {"r²SCAN": 402.24, "HSE06": 402.26, "PBEsol": 402.31}, "shifts": [{"from": "the substrate's own line", "eV": {"r²SCAN": 1.37, "HSE06": 1.32, "PBEsol": 1.37}, "initial-state_part_in_r²SCAN_eV": 0.47, "final-state_part_in_r²SCAN_eV": 0.9}, {"from": "free N2H4's N bonded to 2 H and N", "eV": {"r²SCAN": -3.72, "HSE06": -3.73, "PBEsol": -3.69}, "initial-state_part_in_r²SCAN_eV": -1.36, "final-state_part_in_r²SCAN_eV": -2.36}], "in_r²SCAN": {"bader_charge_without_and_with_the_hole_e": [-1.17, -1.03], "species'_gain_of_bader_electrons_with_the_hole": 0.19, "correction_for_the_hole's_images_already_included_eV": 4.1}}, {"line": "C 1s", "atom": "C3", "which_is": "C in C2H8AlN2, bonded to 2 H, C and Al", "atoms_like_it_with_itself": 1, "bond_lengths_ang": {"H": [1.1, 1.1], "C": [1.54], "Al": [2.0]}, "height_over_the_clean_face's_outermost_heavy_atom_ang": 1.4, "binding_energy_eV": {"r²SCAN": 287.82, "HSE06": 287.87, "PBEsol": 287.89}, "shifts": [{"from": "free AlEt3's C bonded to 2 H, C and Al", "eV": {"r²SCAN": -1.54, "HSE06": -1.52, "PBEsol": -1.59}, "initial-state_part_in_r²SCAN_eV": -0.37, "final-state_part_in_r²SCAN_eV": -1.17}], "in_r²SCAN": {"bader_charge_without_and_with_the_hole_e": [-0.59, -1.3], "species'_gain_of_bader_electrons_with_the_hole": 0.15, "correction_for_the_hole's_images_already_included_eV": 4.18}}, {"line": "N 1s", "atom": "N4", "which_is": "N in C2H8AlN2, bonded to 2 H and N", "atoms_like_it_with_itself": 1, "bond_lengths_ang": {"H": [1.02, 1.02], "N": [1.45]}, "hydrogen_bonds": ["accepted from N, 2.34 Å from the H"], "height_over_the_clean_face's_outermost_heavy_atom_ang": 2.2, "binding_energy_eV": {"r²SCAN": 404.06, "HSE06": 404.08, "PBEsol": 404.04}, "shifts": [{"from": "the substrate's own line", "eV": {"r²SCAN": 3.2, "HSE06": 3.14, "PBEsol": 3.1}, "initial-state_part_in_r²SCAN_eV": 1.6, "final-state_part_in_r²SCAN_eV": 1.6}, {"from": "free N2H4's N bonded to 2 H and N", "eV": {"r²SCAN": -1.9, "HSE06": -1.92, "PBEsol": -1.97}, "initial-state_part_in_r²SCAN_eV": -0.23, "final-state_part_in_r²SCAN_eV": -1.67}], "in_r²SCAN": {"bader_charge_without_and_with_the_hole_e": [-0.8, -0.92], "species'_gain_of_bader_electrons_with_the_hole": 0.14, "correction_for_the_hole's_images_already_included_eV": 4.29}}, {"line": "C 1s", "atom": "C5", "which_is": "C in C2H8AlN2, bonded to 3 H and C", "atoms_like_it_with_itself": 1, "bond_lengths_ang": {"H": [1.09, 1.09, 1.09], "C": [1.54]}, "height_over_the_clean_face's_outermost_heavy_atom_ang": 2.7, "binding_energy_eV": {"r²SCAN": 288.92, "HSE06": 288.95, "PBEsol": 288.89}, "shifts": [{"from": "free AlEt3's C bonded to 3 H and C", "eV": {"r²SCAN": -1.42, "HSE06": -1.41, "PBEsol": -1.48}, "initial-state_part_in_r²SCAN_eV": -0.35, "final-state_part_in_r²SCAN_eV": -1.07}], "in_r²SCAN": {"bader_charge_without_and_with_the_hole_e": [0.07, -1.07], "species'_gain_of_bader_electrons_with_the_hole": 0.11, "correction_for_the_hole's_images_already_included_eV": 4.4}}, {"line": "N 1s", "atom": "N6", "which_is": "surface N bonded to 2 H and Al, and to Al of the species", "atoms_like_it_with_itself": 1, "bond_lengths_ang": {"H": [1.02, 1.02], "Al": [1.88], "species Al": [1.94]}, "hydrogen_bonds": ["donated to N, 2.17 Å from the H", "donated to N, 2.28 Å from the H"], "height_over_the_clean_face's_outermost_heavy_atom_ang": 0.0, "binding_energy_eV": {"r²SCAN": 402.7, "HSE06": 402.73, "PBEsol": 402.61}, "shifts": [{"from": "the substrate's own line", "eV": {"r²SCAN": 1.83, "HSE06": 1.79, "PBEsol": 1.67}, "initial-state_part_in_r²SCAN_eV": 0.79, "final-state_part_in_r²SCAN_eV": 1.04}], "in_r²SCAN": {"bader_charge_without_and_with_the_hole_e": [-1.74, -1.49], "correction_for_the_hole's_images_already_included_eV": 3.93}}, {"line": "N 1s", "atom": "N7", "which_is": "surface N bonded to 3 Al, and to Al of the species", "atoms_like_it_with_itself": 1, "bond_lengths_ang": {"Al": [1.88, 1.89, 1.9], "species Al": [1.93]}, "height_over_the_clean_face's_outermost_heavy_atom_ang": -1.7, "binding_energy_eV": {"r²SCAN": 400.91, "HSE06": 400.98, "PBEsol": 400.99}, "shifts": [{"from": "the substrate's own line", "eV": {"r²SCAN": 0.05, "HSE06": 0.04, "PBEsol": 0.05}, "initial-state_part_in_r²SCAN_eV": -0.01, "final-state_part_in_r²SCAN_eV": 0.06}], "in_r²SCAN": {"bader_charge_without_and_with_the_hole_e": [-2.4, -1.77], "correction_for_the_hole's_images_already_included_eV": 3.76}}], "agreement_of_the_functionals": {"shifts_whose_sign_they_agree_on": 9, "shifts_whose_sign_they_disagree_on": 0, "other_shifts_within_0.1_eV_of_zero_in_one_or_more": 1, "their_mean_span": "0.08 eV, or 4% of the shifts' mean size"}, "clean_face's_top_atoms'_binding_energies_in_r²SCAN_eV": ["N bonded to 2 H and Al, 0.0 Å deep: 401.86", "Al bonded to 4 N, 1.7 Å deep: 77.46", "N bonded to H and 3 Al, 1.8 Å deep: 401.85", "N bonded to 4 Al, 2.7 Å deep: 400.91", "Al bonded to 4 N, 2.7 Å deep: 77.59"], "structure": {"about": "In Å, with z along the outward normal. The atoms with lines are numbered, and the rest of the species and the slab's nearest atoms follow.", "cell_ang": [[10.556, 0.0, 0.0], [-4.685, 8.773, 0.0], [0.0, 0.0, 27.0]], "atoms": ["Al1 0.00 0.00 0.00", "N2 -1.27 -1.14 0.71", "C3 1.52 0.31 1.27", "N4 -1.64 -0.80 2.07", "C5 1.14 1.17 2.48", "N6 -0.88 1.72 -0.15", "N7 0.26 -0.49 -1.85", "H 1.95 1.24 3.22", "H 0.88 2.19 2.20", "H 0.27 0.77 2.99", "H 2.45 0.70 0.83", "H 1.82 -0.68 1.64", "H -1.28 -2.15 0.56", "H -1.04 -1.30 2.73", "H -2.59 -1.12 2.24", "H -0.28 2.43 0.27", "H -1.77 1.67 0.36", "Al 1.31 0.75 -2.81", "Al -1.20 2.21 -1.94", "Al -1.36 -0.69 -2.80", "Al 1.15 -2.16 -1.88", "H 2.87 1.23 -1.03", "H -2.97 -0.06 0.29", "H 2.02 2.68 0.42", "H -2.57 -1.68 -1.02", "H 3.65 -1.08 0.56", "N -1.23 -4.20 -0.20", "H -0.33 -4.18 0.24", "H 0.94 -2.62 0.58", "H -1.93 -4.61 0.41", "H 2.50 -2.63 0.11", "N 1.61 3.44 -0.10", "H 1.55 4.24 0.51", "N 1.55 -2.80 -0.21", "N -2.47 -1.99 -2.00", "N 4.30 -1.26 -0.19", "N 3.00 0.96 -2.00", "Al -1.58 -3.67 -1.90", "N -3.68 0.54 -0.12"]}, "run_times": ["the ground state of a slab in VASP, in PBEsol and then r²SCAN and then HSE06, with its answer to a field (156 atoms): 1,434 s on 16 vCPUs (AMD EPYC).", "a core hole of a slab in VASP, in PBEsol and then r²SCAN and then HSE06, 7 runs (156 atoms): 441 to 552 s each on 16 vCPUs (AMD EPYC, Intel Xeon)."]}